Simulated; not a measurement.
{"material": "amorphous La₀.₈Be₀.₂O₁.₄ on GaN", "family": "amorphous insulators on GaN and silicon carbide", "design": {"channel": "GaN", "host": "La", "guest": "Be", "share": 0.2, "nitrogen": 0}, "what": "one cell of amorphous La₀.₈Be₀.₂O₁.₄", "formula": "Be8La32O56", "method": "Quenched from the melt with the learned potential PET-MAD, which also gave the vibrations, and relaxed with its cell in r²SCAN (our DFT code). The gap with vibrations is from one snapshot, so its difference from the gap at rest is noisy. A gap is at Γ. It passes over one filled level for every 20 anions, and up to as many empty ones that are spread over fewer than ten atoms. The optical permittivity is from r²SCAN in VASP.", "check_against_measurements": {"summary": "Barriers for holes were compared with 18 photoemission values from three groups, mostly of simple oxides on GaN. A change of insulator within one group's values was 0.63 eV off, against 1.03 eV for predicting no change, but among the metal oxides alone it was hardly better than predicting no change. Barriers for electrons failed the same check (1.6 eV off, no better than no change), and oxynitrides, the interface's own dipole and the other properties are unchecked.", "properties": {"barrier for holes": {"bar": "missed, with an error in a change of 0.63 eV, where 0.5 was allowed and predicting no change gives 1.03", "least_change_taken_as_resolved": "0.65 eV"}}, "failed": {"barrier for electrons": "an error in a change of 1.63 eV, against a bar of 0.50 and 1.60 for predicting no change"}}, "known_limit": "Against 12 measured cases on GaN and SiC, ten of this method's conduction edges were within about 0.8 eV, as often high as low. MgO's was about 3 eV too low, and that of an oxide of Al and Ti 1.5 eV too high. So a change in the barrier for electrons between insulators was no better than predicting none.", "caveats": ["By our own rule, a cell is partly crystallised if its cations' strongest Bragg peak is over half a perfect crystal's. Glassy ones have 0.15 to 0.4 of it, and some lie between.", "The hybrid's gaps of these glasses can miss those of real films by about 2 eV either way. Silica's is 9.9 eV against a measured 8.9 (Afanas'ev and Stesmans, 2000), and MgO's barriers on GaN are 2.3 eV for holes and 0.1 for electrons, against a measured 1.2 and 2.8 (Supardan and colleagues, 2019)."], "quench_ps": 13.8, "partly_crystallised": false, "density_g_cm3": 5.912, "optical_permittivity_zz": 4.117, "gap_ev": {"r2scan": 3.994, "hse06": 4.995, "dielectric_dependent_pbe0": 5.676, "dielectric_dependent_pbe0_with_vibrations": 5.129}, "cations": {"Be": {"anions_around": 3.5, "median_bond_angstrom": 1.614}, "La": {"anions_around": 6.562, "median_bond_angstrom": 2.477}}, "largest_force_left_ev_angstrom": 0.056, "structure_from_learned_potential": {"lattice_angstrom": [[11.469, 0.0, 0.0], [0.0, 11.469, 0.0], [0.0, 0.0, 11.469]], "sites_fractional": [["O", 0.7273, 0.2445, 0.2927], ["La", 0.0255, 0.1797, 0.5251], ["O", 0.239, 0.2759, 0.1983], ["La", 0.314, 0.3786, 0.3722], ["La", 0.6064, 0.8667, 0.5282], ["O", 0.7999, 0.8787, 0.4539], ["O", 0.6936, 0.3411, 0.7028], ["La", 0.4526, 0.706, 0.3047], ["O", 0.5898, 0.0291, 0.9435], ["O", 0.76, 0.9691, 0.1613], ["O", 0.5411, 0.9092, 0.3123], ["O", 0.3306, 0.5393, 0.117], ["O", 0.8039, 0.4683, 0.3308], ["La", 0.3733, 0.7905, 0.7213], ["Be", 0.2915, 0.155, 0.1401], ["La", 0.0587, 0.6458, 0.8435], ["O", 0.583, 0.6584, 0.1397], ["La", 0.7497, 0.1489, 0.0564], ["La", 0.9105, 0.8564, 0.0488], ["La", 0.0873, 0.9059, 0.3261], ["O", 0.2198, 0.0438, 0.201], ["O", 0.6051, 0.4794, 0.5243], ["La", 0.01, 0.1743, 0.8474], ["La", 0.8316, 0.6832, 0.3724], ["La", 0.584, 0.8803, 0.1038], ["O", 0.1708, 0.1821, 0.6958], ["O", 0.5865, 0.5441, 0.8653], ["O", 0.4306, 0.1304, 0.1606], ["O", 0.973, 0.0701, 0.3434], ["O", 0.8103, 0.332, 0.0875], ["O", 0.3992, 0.2024, 0.4607], ["O", 0.8364, 0.2782, 0.4876], ["La", 0.4481, 0.1805, 0.9201], ["Be", 0.8384, 0.3256, 0.3519], ["O", 0.4558, 0.2471, 0.7337], ["La", 0.7091, 0.7105, 0.7964], ["O", 0.5662, 0.2858, 0.06], ["O", 0.7202, 0.9034, 0.6979], ["La", 0.0506, 0.1774, 0.1704], ["La", 0.6543, 0.4347, 0.1964], ["O", 0.3228, 0.4674, 0.5756], ["O", 0.0733, 0.5265, 0.3126], ["O", 0.8047, 0.1955, 0.8722], ["O", 0.1106, 0.8409, 0.1125], ["La", 0.1671, 0.633, 0.496], ["La", 0.8519, 0.4523, 0.6167], ["O", 0.2094, 0.7982, 0.6093], ["O", 0.7652, 0.5477, 0.0597], ["La", 0.2568, 0.9223, 0.0149], ["La", 0.9402, 0.4812, 0.1423], ["La", 0.495, 0.4543, 0.6978], ["O", 0.0477, 0.31, 0.0042], ["O", 0.7307, 0.7707, 0.0039], ["La", 0.731, 0.1248, 0.6994], ["O", 0.9382, 0.8006, 0.8322], ["Be", 0.4948, 0.2479, 0.1719], ["La", 0.6052, 0.2851, 0.4627], ["O", 0.3178, 0.4641, 0.8504], ["Be", 0.6979, 0.6586, 0.0678], ["O", 0.9792, 0.3178, 0.7046], ["La", 0.426, 0.6321, 0.9721], ["Be", 0.0507, 0.4055, 0.3652], ["O", 0.9263, 0.7114, 0.1975], ["O", 0.2635, 0.1543, 0.9983], ["La", 0.748, 0.4085, 0.8967], ["Be", 0.2611, 0.8834, 0.5094], ["La", 0.9176, 0.86, 0.6271], ["Be", 0.6309, 0.616, 0.5388], ["La", 0.3432, 0.1066, 0.6327], ["La", 0.1806, 0.6574, 0.1865], ["O", 0.3983, 0.9179, 0.5494], ["O", 0.2565, 0.7496, 0.8872], ["O", 0.7714, 0.6506, 0.5889], ["O", 0.309, 0.581, 0.3533], ["La", 0.2296, 0.3902, 0.0201], ["O", 0.6394, 0.087, 0.5157], ["O", 0.8566, 0.5479, 0.8113], ["La", 0.1836, 0.3908, 0.6914], ["O", 0.0094, 0.7607, 0.4551], ["O", 0.5208, 0.8092, 0.8864], ["O", 0.9558, 0.0635, 0.0266], ["O", 0.1939, 0.0102, 0.4802], ["Be", 0.517, 0.9414, 0.8686], ["O", 0.1197, 0.3619, 0.4727], ["O", 0.4031, 0.9902, 0.812], ["O", 0.3781, 0.8038, 0.1186], ["O", 0.9713, 0.3202, 0.297], ["La", 0.3783, 0.0289, 0.3417], ["O", 0.0959, 0.5587, 0.0294], ["O", 0.4957, 0.332, 0.2777], ["La", 0.7701, 0.0473, 0.3511], ["O", 0.5423, 0.6839, 0.6428], ["O", 0.9229, 0.0619, 0.6631], ["O", 0.2678, 0.8199, 0.3753], ["O", 0.6202, 0.6885, 0.417], ["O", 0.0709, 0.5601, 0.6631]]}, "structure_after_r2scan": {"lattice_angstrom": [[11.723, -0.202, -0.119], [-0.202, 11.332, -0.529], [-0.119, -0.529, 11.475]], "sites_fractional": [["O", 0.736, 0.2431, 0.2742], ["La", 0.0286, 0.2023, 0.5444], ["O", 0.2396, 0.2714, 0.224], ["La", 0.3295, 0.3669, 0.4064], ["La", 0.6021, 0.8655, 0.5069], ["O", 0.8001, 0.8794, 0.4415], ["O", 0.7055, 0.3487, 0.6805], ["La", 0.4326, 0.6799, 0.3021], ["O", 0.5797, 0.0358, 0.9507], ["O", 0.7494, 0.9849, 0.158], ["O", 0.5235, 0.8841, 0.3003], ["O", 0.328, 0.5677, 0.1395], ["O", 0.8056, 0.4638, 0.3586], ["La", 0.3788, 0.7726, 0.6998], ["Be", 0.2905, 0.1561, 0.1502], ["La", 0.0372, 0.6585, 0.842], ["O", 0.5734, 0.6492, 0.1279], ["La", 0.7397, 0.1623, 0.0588], ["La", 0.9041, 0.869, 0.0434], ["La", 0.0664, 0.8988, 0.3819], ["O", 0.2164, 0.0328, 0.1846], ["O", 0.5759, 0.4688, 0.5202], ["La", 0.0008, 0.1807, 0.8499], ["La", 0.8197, 0.6771, 0.3699], ["La", 0.5731, 0.8811, 0.0989], ["O", 0.1717, 0.1953, 0.7174], ["O", 0.5935, 0.5396, 0.8622], ["O", 0.4247, 0.1307, 0.1674], ["O", 0.9885, 0.0786, 0.3551], ["O", 0.7838, 0.3728, 0.073], ["O", 0.4215, 0.1838, 0.4548], ["O", 0.8509, 0.2738, 0.4746], ["La", 0.4395, 0.2007, 0.926], ["Be", 0.8455, 0.3272, 0.3463], ["O", 0.5109, 0.2175, 0.7403], ["La", 0.6955, 0.7207, 0.793], ["O", 0.5615, 0.2864, 0.0751], ["O", 0.7045, 0.9103, 0.6902], ["La", 0.0555, 0.1619, 0.1789], ["La", 0.6536, 0.4511, 0.2077], ["O", 0.3302, 0.3566, 0.6167], ["O", 0.0894, 0.5272, 0.2898], ["O", 0.7994, 0.2057, 0.8715], ["O", 0.1094, 0.8182, 0.9845], ["La", 0.1506, 0.6234, 0.4898], ["La", 0.8679, 0.4662, 0.6051], ["O", 0.2121, 0.8059, 0.5936], ["O", 0.7941, 0.6135, 0.1571], ["La", 0.2596, 0.9484, 0.989], ["La", 0.9505, 0.4762, 0.1366], ["La", 0.5081, 0.4296, 0.6975], ["O", 0.0422, 0.3093, 0.028], ["O", 0.7229, 0.766, 0.0081], ["La", 0.7039, 0.126, 0.7031], ["O", 0.9033, 0.8095, 0.8268], ["Be", 0.4944, 0.2488, 0.1828], ["La", 0.6193, 0.2796, 0.451], ["O", 0.3471, 0.3975, 0.9033], ["Be", 0.6996, 0.6701, 0.0914], ["O", 0.9838, 0.3344, 0.7211], ["La", 0.4255, 0.6117, 0.9642], ["Be", 0.0628, 0.4088, 0.3464], ["O", 0.9992, 0.7998, 0.21], ["O", 0.2589, 0.1652, 0.0113], ["La", 0.7551, 0.4134, 0.877], ["Be", 0.2736, 0.8815, 0.5038], ["La", 0.8946, 0.8663, 0.6361], ["Be", 0.6196, 0.6078, 0.5306], ["La", 0.342, 0.1238, 0.6317], ["La", 0.1745, 0.7127, 0.1485], ["O", 0.4062, 0.9108, 0.536], ["O", 0.2985, 0.6181, 0.7961], ["O", 0.7605, 0.6438, 0.5808], ["O", 0.3357, 0.5721, 0.4331], ["La", 0.2272, 0.393, 0.0649], ["O", 0.6526, 0.0827, 0.5034], ["O", 0.8541, 0.5627, 0.8106], ["La", 0.1935, 0.4145, 0.7373], ["O", 0.9859, 0.7407, 0.4781], ["O", 0.5099, 0.8099, 0.879], ["O", 0.9449, 0.0673, 0.0229], ["O", 0.2171, 0.0151, 0.4844], ["Be", 0.5029, 0.9462, 0.8714], ["O", 0.1194, 0.3828, 0.463], ["O", 0.3879, 0.9884, 0.8193], ["O", 0.3563, 0.8131, 0.0869], ["O", 0.9689, 0.3263, 0.28], ["La", 0.3698, 0.0112, 0.3298], ["O", 0.0936, 0.5604, 0.0125], ["O", 0.5006, 0.3433, 0.288], ["La", 0.7902, 0.056, 0.3545], ["O", 0.5454, 0.6875, 0.6313], ["O", 0.9214, 0.0704, 0.6587], ["O", 0.2524, 0.8076, 0.3552], ["O", 0.6135, 0.664, 0.4015], ["O", 0.0633, 0.5626, 0.6601]]}, "run_times": ["r²SCAN and HSE06 on the channel's crystal in our DFT code (4 atoms): 11 s on 16 vCPUs (Intel Xeon).", "melt, quench and vibrations of the glass with PET-MAD, 6 runs (96 atoms): 1,559 to 2,398 s each on 4 vCPUs (AMD EPYC).", "r²SCAN relaxation of the glass in our DFT code, 6 runs (96 atoms): 263 to 1,312 s each on 16 vCPUs (Intel Xeon).", "levels of the glass in our DFT code, once with HSE06 and twice with dielectric-dependent PBE0, 6 runs (96 atoms): 370 to 572 s each on 16 vCPUs (Intel Xeon).", "melt and quench of the insulator on the channel with PET-MAD, 10 runs (285 atoms): 829 to 1,765 s each on 16 vCPUs (AMD EPYC, Intel Xeon).", "r²SCAN relaxation of the stack in our DFT code, 10 runs (375 atoms): 429 to 1,520 s each on 16 vCPUs (Intel Xeon)."]}